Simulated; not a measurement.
{"formula": "Sr2PdAmO6", "space_group": "P2_1/c", "property": "electric field gradients and quadrupole couplings", "method": {"name": "r²SCAN", "program": "dft", "known_error": "In our tests on 74 crystals, none a known magnet or with a U, 83 quadrupole couplings lay typically 10% from the measured ones, but small ones can be far off, and in four salts with nearly degenerate d orbitals Fe's Mössbauer splittings were mostly 1.6 to 3 times too large."}, "notes": ["The gradients are for atoms at rest. Vzz is the tensor's principal value of largest size. A coupling is the size of eQVzz/h, for the isotope's tabulated quadrupole moment Q (Stone, IAEA, INDC(NDS)-0833, 2021). A site's number counts its element's sites in the structure's order.", "Spin–orbit coupling is left out, which can move the gradients at and beside Am. In our tests it moved some heavy elements' by next to nothing, and Bi's in Bi₂Se₃ by over half.", "The gradients are those of the magnetic state, whose order, uneven filling of the orbitals or slight distortion can give a site a gradient or an asymmetry that the structure's symmetry forbids. Where it makes a site's atoms differ, the largest is given. An NQR line leaves out the hyperfine field of that order, which would split it.", "The remaining notes are on the crystal's structure and ground state.", "Nearly all the compounds of Am from which the hull is built are copies of like elements' compounds, so a missing competing phase is likelier than usual.", "A partly filled 5f shell has several states in r²SCAN, and a calculation can end in one that is up to 0.1 eV per atom above the lowest, with another gap and another ranking of the magnetic orders. In our tests against measurement, r²SCAN bound trivalent americium too weakly, by about 0.8 eV for each Am atom, and tetravalent by 0.4. So it can make americium divalent where it really isn't.", "The ground state's moments on americium are the spins alone, without the orbital moments that spin–orbit coupling brings. In trivalent americium, the usual kind, the orbital moment cancels the spin, so americium may really have no moment.", "r²SCAN puts the filled 5f levels of americium too high and the empty ones too low, which can close a gap, and then makes its magnetic order unreliable.", "Without a U, r²SCAN can turn an insulating oxide or halide with moments into a metal.", "r²SCAN can give a metal moments that are too large, or that the real one lacks, and can choose the wrong order."], "caution": "Some of these results are doubtful; see the notes after them.", "structure": {"cell": {"a": 5.8, "b": 5.85, "c": 9.92, "beta": 124.96}, "sites": [["Sr", "4e", 0.2387, 0.0362, 0.7479], ["Pd", "2a", 0, 0, 0], ["Am", "2d", 0.5, 0, 0.5], ["O", "4e", 0.1642, 0.2225, 0.4604], ["O", "4e", 0.234, 0.707, 0.4604], ["O", "4e", 0.3177, 0.0192, 0.2407]], "relaxed_in": "r²SCAN", "starting_structure": "a guess, made by putting other elements into another crystal's structure, with its cell estimated from like compounds, by learned potentials and a fit to DFT's volumes"}, "values": {"sites": {"Sr": {"Vzz_1e21_V_per_m2": -4.42, "asymmetry": 0.49, "isotope": "87Sr", "quadrupole_coupling_size_MHz": 32.6, "highest_NQR_line_MHz": 5.32}, "Pd": {"Vzz_1e21_V_per_m2": null}, "Am": {"Vzz_1e21_V_per_m2": null}, "O1": {"Vzz_1e21_V_per_m2": 10.9, "asymmetry": 0.06, "Vzz_axis": "towards a neighbouring Pd", "isotope": "17O", "quadrupole_coupling_size_MHz": 6.72, "highest_NQR_line_MHz": 2.02}, "O2": {"Vzz_1e21_V_per_m2": 10.8, "asymmetry": 0.24, "Vzz_axis": "towards a neighbouring Pd", "isotope": "17O", "quadrupole_coupling_size_MHz": 6.71, "highest_NQR_line_MHz": 1.99}, "O3": {"Vzz_1e21_V_per_m2": 10.6, "asymmetry": 0.13, "Vzz_axis": "towards a neighbouring Pd", "isotope": "17O", "quadrupole_coupling_size_MHz": 6.57, "highest_NQR_line_MHz": 1.96}}}, "ground_state": {"method": "r²SCAN", "program": "dft", "energy_above_hull_meV_per_atom": 12, "magnetic_order": "ferromagnetic"}, "notes_on_the_results": {"notes": ["In 10²¹ V/m², Vzz comes out as −3.39 (asymmetry 0.51) at Pd. That isn't given as a value, since it's what is left of large parts that cancel, on which our codes have disagreed.", "In 10²¹ V/m², Vzz comes out as −9.01 (asymmetry 0.80) at Am. That isn't given as a value, since the f shell may be partly filled, and this calculation can't be relied on for which of its orbitals are filled.", "By Löwdin's projections, O1's p orbital along the axis of Vzz holds 1.45 electrons, and the two across it 1.71 each on average; O2's p orbital along the axis of Vzz holds 1.45 electrons, and the two across it 1.72 each on average; O3's p orbital along the axis of Vzz holds 1.45 electrons, and the two across it 1.71 each on average. These counts move charge from anions to cations, so they compare only between sites with like neighbours, and to about 0.03 electron. In our tests such counts followed large changes of a gradient, but not always those of about 10%.", "At Sr, a coarser mesh of k-points may change the gradient by up to a quarter, or by 0.04 × 10²¹ V/m² where it is small."]}, "run_times": {"this_property": ["r²SCAN single point with electric field gradients, 2 runs (20 atoms, spin-polarised): 3.0 min (350 k-points) and 4.6 min (672 k-points) on 16 vCPUs (Intel Xeon).", "r²SCAN single point (20 atoms, 360 k-points, spin-polarised): 4.2 min on 16 vCPUs (Intel Xeon).", "Together these used 3.2 vCPU-hours."]}}